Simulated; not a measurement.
{"formula": "AgCu2SiSe4", "space_group": "I-42m", "property": "electric field gradients and quadrupole couplings", "method": {"name": "r²SCAN", "program": "dft", "known_error": "In our tests on 74 crystals, 83 quadrupole couplings of various elements lay typically 10% from the measured ones, and within 25% four times in five, though small ones can be far off."}, "notes": ["The gradients are for atoms at rest. Vzz is the tensor's principal value of largest size. A coupling is the size of eQVzz/h, for the isotope's tabulated quadrupole moment Q (Stone, IAEA, INDC(NDS)-0833, 2021)."], "caution": "Some of these results are doubtful; see the notes after them.", "values": {"sites": {"Ag": {"Vzz_1e21_V_per_m2": 4.94, "asymmetry": 0.0}, "Cu": {"Vzz_1e21_V_per_m2": -0.36, "asymmetry": 0.0, "Vzz_axis": "along c", "isotope": "63Cu", "quadrupole_coupling_size_MHz": 1.91, "highest_NQR_line_MHz": 0.953}, "Si": {"Vzz_1e21_V_per_m2": -0.25, "asymmetry": 0.0}, "Se": {"Vzz_1e21_V_per_m2": 22.2, "asymmetry": 0.01}}}, "structure": {"cell": {"a": 5.75, "c": 10.584}, "sites": [["Ag", "2a", 0, 0, 0], ["Cu", "4d", 0, 0.5, 0.25], ["Si", "2b", 0, 0, 0.5], ["Se", "8i", 0.2261, 0.2261, 0.3697]], "relaxed_in": "r²SCAN", "starting_structure": "a calculated one from the Alexandria database"}, "ground_state": {"method": "r²SCAN", "program": "dft", "energy_above_hull_meV_per_atom": 10, "magnetic_order": "none", "kind_of_order_is_decided_in_this_method": false}, "notes_on_the_results": {"notes": ["By Löwdin's projections, Cu's d orbitals hold 9.74 electrons, and dxy + dx²−y² − (dxz + dyz)/2 − dz² is −0.03, with z along the axis of Vzz. These counts move charge from anions to cations, so they compare only between sites with like neighbours, and to about 0.03 electron. A positive imbalance makes Vzz more positive, but uneven p orbitals, which aren't counted, often outweigh it.", "At Ag, Si and Se, a coarser mesh of k-points may change the gradient by up to a quarter, or by 0.04 × 10²¹ V/m² where it is small.", "The remaining notes are on the crystal's structure and ground state.", "The magnetic order is undecided, since the lowest states are too close to rank with confidence."]}, "run_times": {"this_property": ["r²SCAN single point with electric field gradients (8 atoms, 2,304 k-points): 24 s on 16 vCPUs (AMD EPYC).", "r²SCAN single point with electric field gradients (8 atoms, 1,024 k-points): 46 s on 4 vCPUs (AMD EPYC).", "r²SCAN single point (8 atoms, 600 k-points): 36 s on 4 vCPUs (AMD EPYC).", "Together these used 12 vCPU-minutes."]}}